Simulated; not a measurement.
{"formula": "Ti2Ni2Cu2InGa", "space_group": "P-4m2", "property": "optical response and colour of a metal", "method": {"name": "r²SCAN", "program": "dft", "known_error": "In our tests on 21 metals, its reflectance near 633 nm missed the measured one by 4 percentage points in the median, but by 19 to 28 in copper, TiN and AuAl₂, and in an earlier test by 38 in VN."}, "notes": ["The spectrum is that of independent particles, without local fields or spin–orbit coupling. The free electrons' damping isn't calculated, but taken as 0.1 eV. The transitions between bands are smeared by 0.1 eV, and their lifetimes, which would smooth peaks and dips, are left out.", "A reflectance is a flat surface's at normal incidence, and the colour is that of its mirror reflection in daylight. They and ε are means over polarisations. The film is free-standing and has that mean ε, and the sunlight is AM1.5G. The sphere is far smaller than the wavelength, and a value for a range is a mean over photon energy. The dip is the lowest clear local minimum from 390 to 750 nm, and its place is only rough.", "r²SCAN puts the filled d bands of Cu too high, so any transitions from them begin too low, in a true metal by some tenths of an eV.", "The lowest plasmon is taken as the first energy at which ε₁ rises through zero with an ε₂ under 2, or under 5 if that zero is sharp. The strongest peak of energy loss can lie far higher. Over 8 eV ε₁ often grazes zero, so the plasmon can be many eV wide, and another zero could have counted. Its energy hasn't been tested against measurement."], "structure": {"cell": {"a": 4.228, "c": 6.076}, "sites": [["Ti", "1a", 0, 0, 0], ["Ti", "1c", 0.5, 0.5, 0.5], ["Ni", "2g", 0, 0.5, 0.2676], ["Cu", "2g", 0, 0.5, 0.7322], ["In", "1b", 0.5, 0.5, 0], ["Ga", "1d", 0, 0, 0.5]], "relaxed_in": "r²SCAN", "starting_structure": "a calculated one from the Open Quantum Materials Database"}, "values": {"unscreened_plasma_energy_of_free_electrons_eV": 3.1, "least_unscreened_plasma_energy_over_polarisations_eV": 2.94, "polarisation_of_plasmon_and_onset": "none, as they are those of the mean ε", "lowest_plasmon_eV": 14.5, "interband_onset_eV": null, "reflectance_percent": {"450 nm": 42, "550 nm": 43, "633 nm": 43, "650 nm": 43}, "permittivity_at_633_nm": {"ε1": 6.5, "ε2": 14}, "dip_in_reflectance": {"wavelength_nm": 440, "reflectance_percent": 42}, "interband_ε2": {"0.5 eV": 19, "0.75 eV": 34, "1 eV": 44, "1.25 eV": 30, "1.5 eV": 19, "2 eV": 14, "3 eV": 15, "5 eV": 9.5}, "colour_CIELAB": {"L*": 72, "a*": -2, "b*": 0, "C*": 2}, "sunlight_absorbed_by_an_opaque_piece_percent": 49, "daylight_through_a_10_nm_film_percent": 29, "width_of_hyperbolic_range_eV": 0.0, "absorption_of_a_small_sphere_in_water_um2_per_um3": {"400 to 700 nm": 11, "700 to 1350 nm": 5.9}, "mean_interband_ε2_from_800_to_2500_nm": 32}, "ground_state": {"method": "r²SCAN", "program": "dft", "energy_above_hull_meV_per_atom": 14, "magnetic_order": "none"}, "notes_on_the_results": {"notes": ["The free electrons' plasma energy is 3.10 eV (3.2 across c and 2.9 along c). The mean ε₁ first rises through zero at 0.45 eV, but with an ε₂ of 24 that is too damped to count as a plasmon. The lowest zero that is sharp, or has little loss, is the plasmon at 14.50 eV.", "Up to 8 eV, the mean ε₂ of the transitions between bands has local peaks of 44 at 1.0 eV, 23 at 3.4 eV and 7.4 at 7.2 eV. It is already over 1 at 0.3 eV, the lowest energy that is looked at, so no onset is given. A clear window, in which it stays under 1 just above the plasmon, is looked for only where the plasmon lies under 5 eV.", "Between 0.5 and 5 eV, a small sphere of it in water absorbs with its most prominent peak at 2.68 eV, where its cross-section for each volume is 14 μm² per μm³ and ε is 5.0 + 14i for the polarisation that absorbs most. By 5 eV that cross-section has risen further, to 54. The sphere's plasmon needs ε₁ near −3.5 and a small ε₂.", "From 1.48 eV to 1.59 eV, ε₁ is negative for one polarisation and positive for another, and that is the widest of several such stretches. But to count as hyperbolic it has to be larger in size than ε₂ in both, and no such range is 0.05 eV wide. Within that stretch it comes nearest at 1.53 eV, where ε is 1.1 + 18i across c and −1.1 + 19i along c."]}, "run_times": {"this_property": ["r²SCAN single point with independent-particle optics (8 atoms, 500 k-points, 119 bands, k·p interpolation between the k-points): 93 s on 4 vCPUs (AMD EPYC)."]}}